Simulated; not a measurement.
{"formula": "Ca5Au2Ge", "space_group": "I4/mcm", "property": "Mössbauer parameters", "of": {"nucleus": "197Au"}, "method": {"name": "r²SCAN", "program": "dft", "known_error": "Those of linear gold(I) were 11 to 38% too small, and those of square-planar gold(III) up to 1.9 mm/s off, most of all where the measured one is near zero."}, "notes": ["Spin–orbit coupling is left out, which can move the gradients at and beside Au. In our tests it moved some heavy elements' by next to nothing, and Bi's in Bi₂Se₃ by over half.", "The line was fitted to shifts from −1.47 to +2.45 mm/s, so one outside that range may be further off."], "values": {"sites": {"Au": {"isomer_shift_mm_per_s": null, "quadrupole_splitting_mm_per_s": -1.4, "Vzz_1e21_V_per_m2": -12.9, "asymmetry": 0.38, "Vzz_axis": "at right angles to c (towards a neighbouring Au)"}}}, "structure": {"cell": {"a": 7.778, "c": 14.677}, "sites": [["Ca", "4c", 0, 0, 0], ["Ca", "16l", 0.1761, 0.6761, 0.1448], ["Au", "8h", 0.3752, 0.8752, 0], ["Ge", "4a", 0, 0, 0.25]], "relaxed_in": "r²SCAN", "starting_structure": "a calculated one from the Alexandria database"}, "ground_state": {"method": "r²SCAN", "program": "dft", "energy_above_hull_meV_per_atom": 41, "magnetic_order": "none"}, "notes_on_the_results": {"notes": ["The parameters are for atoms at rest. Velocities are for the γ ray of 77.3 keV. The splitting has the sign of eQVzz, for the ground level's tabulated quadrupole moment Q of +547 mb (Stone, IAEA, INDC(NDS)-0833, 2021).", "At Au the isomer shift comes out as +6.80 mm/s.", "By Löwdin's projections in the DFT code, Au's d orbitals hold 9.68 electrons, and dxy + dx²−y² − (dxz + dyz)/2 − dz² is +0.01, with z along the axis of Vzz. These counts move charge from anions to cations, so they compare only between sites with like neighbours, and to about 0.03 electron. A positive imbalance makes Vzz more positive, but uneven p orbitals, which aren't counted, often outweigh it.", "The isomer shift is against a source in Pt, from the density at the nucleus by a straight line that is fitted to the measured shifts of 12 sites. It misses those by nearly a fifth of their range, so the shift isn't given as a value."]}, "run_times": {"this_property": ["r²SCAN single point with electric field gradients (16 atoms, 432 k-points): 2.3 min on 4 vCPUs (Intel Xeon).", "r²SCAN single point with electric field gradients on a coarser k-mesh as a check (16 atoms, 200 k-points): 99 s on 4 vCPUs (Intel Xeon).", "r²SCAN single point (16 atoms, 200 k-points): 67 s on 4 vCPUs (Intel Xeon).", "Together these used 20 vCPU-minutes."]}}